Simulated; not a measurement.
{"formula": "ThHTeI", "space_group": "R3m", "property": "refractive index and optical absorption", "method": {"name": "r²SCAN+rVV10 by independent particles, moved to HSE06's gap, without excitons, local fields, phonons or spin–orbit coupling", "program": "dft", "known_error": "In our tests on 54 crystals with direct gaps over 1.2 eV, it missed the refractive index measured below the gap by 3% on average, while Abbe numbers were about a quarter too high, and absorption near the edge was often only half the measured."}, "notes": ["Local fields would lower the index and the absorption most for light polarised perpendicular to its layers. In our tests on four layered semiconductors, that index less the one within the layers was 0.2 to 0.6 too high, so a large birefringence may be half the real one, and a small one many times too small or of the wrong sign. If p, d or f levels of Te and I form a band edge, spin–orbit coupling mixes them, which can brighten a weak or forbidden transition, though not one that parity forbids.", "The onsets share the error of HSE06's gap. In our tests on 150 semiconductors to which it gave 1 to 4 eV, HSE06 missed the measured gap by 0.3 eV on average, and was up to about 1 eV too narrow in ionic ones.", "Coordinates of k are in the reciprocal axes of the conventional cell.", "The remaining notes are on the crystal's structure and ground state.", "The gap in r²SCAN+rVV10 is typically 20 to 30% too narrow, by our tests.", "With spin–orbit coupling a gap in r²SCAN+rVV10 is usually too narrow, so it needn't be nearer the real one than the gap without."], "caution": "Some of these results are doubtful; see the notes after them.", "values": {"refractive_index_at_long_wavelengths": 2.65, "electronic_permittivity": 7.01, "refractive_index_at_589_nm": 2.89, "refractive_index_at_589_nm_by_polarisation": {"across c": 2.93, "along c": 2.82}, "birefringence_at_long_wavelengths": 0.063, "birefringence_at_589_nm": 0.107, "abbe_number": 7.3, "onset_of_direct_absorption_at_1_per_μm_eV": 2.77, "onset_above_band_gap_eV": 0.21, "onset_of_direct_absorption_at_10_per_μm_eV": 3.16, "direct_absorption_at_589_nm_per_μm": 0, "efficiency_of_an_ideal_solar_cell_0.5_μm_thick_by_direct_absorption_percent": 6.8}, "structure": {"cell": {"a": 4.163, "c": 22.671}, "sites": [["Th", "3a", 0, 0, 0], ["H", "3a", 0, 0, 0.3278], ["Te", "3a", 0, 0, 0.754], ["I", "3a", 0, 0, 0.5684]], "relaxed_in": "r²SCAN+rVV10", "starting_structure": "a calculated one from the Alexandria database"}, "ground_state": {"method": "r²SCAN+rVV10", "program": "dft", "energy_above_hull_meV_per_atom": 0, "magnetic_order": "none"}, "notes_on_the_results": {"notes": ["Every transition is moved up by 0.49 eV, which makes the least direct gap 2.77 eV, as in HSE06. The band gap in HSE06 is 2.57 eV, and without phonons nothing is absorbed between the two.", "The transition across r²SCAN+rVV10's least direct gap, at a point near k = (0.01, 0.1, 0.04), is weak: its Kane energy 2|p|²/m is 0.40 eV, as a mean over polarisations (0.16 across c and 0.87 along c). The first transition at that point whose mean Kane energy is 1 eV or more lies 0.43 eV higher.", "The polarisations' onsets lie close together: their spread, from where one reaches 1 per μm to where all do, is 0.02 eV.", "Up to 10 eV, the mean ε₂, smoothed by 0.1 eV, has peaks of 12 at 3.8 eV and 11 at 5.9 eV.", "Sunlight (AM1.5G) offers 5.4 mA/cm² above the band gap of 2.57 eV, of which a film 500 nm thick on a mirror, with no reflection at its front, absorbs 3.3 by direct transitions. With only the radiative loss of a perfect absorber with that gap, a film's efficiency would be 6.8%.", "Spin–orbit coupling, which is left out, narrows the least direct gap by 0.28 eV, and may move the onsets by as much. The Abbe number would be lower, with the edge so near to blue light."]}, "run_times": {"this_property": ["HSE06 single point with band energies (4 atoms, 100 k-points, bands at 6 k-points): 17 s on 16 vCPUs (AMD EPYC).", "r²SCAN+rVV10 single point with independent-particle optics (4 atoms, 196 k-points, 56 bands, k·p interpolation between the k-points): 26 s on 4 vCPUs (AMD EPYC).", "r²SCAN+rVV10 single point with independent-particle optics (4 atoms, 196 k-points, 1 k-point for the optics, 21 empty bands): 15 s on 4 vCPUs (AMD EPYC).", "Together these used 7.3 vCPU-minutes."]}}